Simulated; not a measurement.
{"formula": "HfCo2", "space_group": "Fd-3m", "property": "electric field gradients and quadrupole couplings", "method": {"name": "r²SCAN", "program": "dft", "known_error": "In our tests on 74 crystals, none a known magnet or with a U, 83 quadrupole couplings lay typically 10% from the measured ones, but small ones can be far off, and in four salts with nearly degenerate d orbitals Fe's Mössbauer splittings were mostly 1.6 to 3 times too large."}, "notes": ["The gradients are for atoms at rest. Vzz is the tensor's principal value of largest size. A coupling is the size of eQVzz/h, for the isotope's tabulated quadrupole moment Q (Stone, IAEA, INDC(NDS)-0833, 2021).", "Spin–orbit coupling is left out, which can move the gradients at and beside Hf. In our tests it moved some heavy elements' by next to nothing, and Bi's in Bi₂Se₃ by over half.", "The gradients are those of the magnetic state, whose order, uneven filling of the orbitals or slight distortion can give a site a gradient or an asymmetry that the structure's symmetry forbids. Where it makes a site's atoms differ, the largest is given. An NQR line leaves out the hyperfine field of that order, which would split it.", "The remaining notes are on the crystal's structure and ground state.", "r²SCAN puts the magnetic metals Cr, Fe and Co too low in energy beside many of their compounds, so one that has been made can seem unstable, most of all where that element is among its competing phases.", "r²SCAN can give a metal moments that are too large, or that the real one lacks, and can choose the wrong order."], "caution": "The crystal's structure or ground state is in some doubt; see the notes after the results.", "structure": {"origin_choice": 2, "cell": {"a": 6.89}, "sites": [["Hf", "8a", 0.125, 0.125, 0.125], ["Co", "16d", 0.5, 0.5, 0.5]], "relaxed_in": "r²SCAN", "starting_structure": "a measured one from the Crystallography Open Database"}, "values": {"sites": {"Hf": {"Vzz_1e21_V_per_m2": 0.0}, "Co": {"Vzz_1e21_V_per_m2": -4.12, "asymmetry": 0.0, "Vzz_axis": "along ⟨111⟩", "isotope": "59Co", "quadrupole_coupling_size_MHz": 41.8, "highest_NQR_line_MHz": 8.96}}}, "ground_state": {"method": "r²SCAN", "program": "dft", "energy_above_hull_meV_per_atom": 22, "magnetic_order": "ferromagnetic"}, "notes_on_the_results": {"notes": ["By Löwdin's projections, Co's d orbitals hold 7.78 electrons, and dxy + dx²−y² − (dxz + dyz)/2 − dz² is 0.00, with z along the axis of Vzz. These counts move charge from anions to cations, so they compare only between sites with like neighbours, and to about 0.03 electron. A positive imbalance makes Vzz more positive, but uneven p orbitals, which aren't counted, often outweigh it.", "The remaining notes are on the crystal's structure and ground state.", "Learned potentials relaxed some other structures of this formula and put them higher, and DFT didn't calculate them, so one may still be lower."]}, "run_times": {"this_property": ["r²SCAN single point with electric field gradients (6 atoms, 17×17×17 k-mesh, spin-polarised): 19 s on 16 vCPUs (AMD EPYC).", "r²SCAN single point with electric field gradients (6 atoms, 13×13×13 k-mesh, spin-polarised): 47 s on 4 vCPUs (AMD EPYC).", "r²SCAN single point (6 atoms, 10×10×10 k-mesh, spin-polarised): 38 s on 4 vCPUs (AMD EPYC).", "Together these used 11 vCPU-minutes."]}}